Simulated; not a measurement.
{"formula": "Ag2Te2O7", "space_group": "Imma", "property": "band gap", "method": {"name": "HSE06, without phonons or spin–orbit coupling, but for the values that name the coupling", "program": "dft", "known_error": "In our tests on 80 compounds of Cu or Ag, HSE06 missed the measured gap by 0.35 eV on average, and was usually too narrow."}, "notes": ["HSE06's band edges were sought on its k-mesh, at points where the ground state's bands lie at or near their edges, and where its own levels pointed to a narrower gap. So a place that symmetry doesn't fix is usually taken from those bands, and is only rough.", "The change that spin–orbit coupling makes to the gap is from HSE06 made self-consistent with it.", "Coordinates of k are in the reciprocal axes of the conventional cell.", "The remaining notes are on the crystal's structure and ground state.", "r²SCAN puts Cu's and Ag's filled d levels too high, so such a compound's gap is typically 0.8 to 1.5 eV too narrow, and can close."], "values": {"band_gap_eV": 0.67, "gap_type": "indirect", "valence_top_at": "near k = (0.45, 0, 0)", "conduction_bottom_at": "Γ", "least_direct_gap_eV": 0.7, "least_direct_gap_at": "Γ", "band_gap_with_spin_orbit_eV": 0.65, "gap_type_with_spin_orbit": "direct, or nearly so", "least_direct_gap_with_spin_orbit_eV": 0.65}, "structure": {"cell": {"a": 7.299, "b": 10.229, "c": 7.578}, "sites": [["Ag", "4a", 0, 0, 0], ["Ag", "4c", 0.25, 0.25, 0.25], ["Te", "4b", 0, 0, 0.5], ["Te", "4d", 0.25, 0.25, 0.75], ["O", "4e", 0, 0.25, 0.8394], ["O", "8h", 0, 0.0837, 0.2826], ["O", "16j", 0.2023, 0.1205, 0.5731]], "relaxed_in": "r²SCAN", "starting_structure": "a calculated one from the Materials Project"}, "ground_state": {"method": "r²SCAN", "program": "dft", "energy_above_hull_meV_per_atom": 0, "band_gap_eV": 0.0, "band_gap_with_spin_orbit_eV": 0.0, "magnetic_order": "none"}, "notes_on_the_results": {"notes": ["The structure was relaxed as a metal's, since r²SCAN leaves it no gap.", "The remaining notes are on the crystal's structure and ground state.", "Spin–orbit coupling takes the ground state's density of states at the Fermi level from 0.09 to 0.04 per eV per atom."]}, "run_times": {"this_property": ["HSE06 single point with band energies, 6 runs (22 atoms, bands at 4 k-points): from 25 s (3×3×3 k-mesh) to 80 s (4×4×4 k-mesh) on 16 vCPUs (AMD EPYC), summing to 4.8 min.", "HSE06 single point, 3 runs (22 atoms): from 40 s (3×3×3 k-mesh) to 80 s (4×4×4 k-mesh) on 16 vCPUs (AMD EPYC), summing to 3.0 min.", "HSE06+SOC single point with band energies, 2 runs (22 atoms, 45 k-points): 3.1 min (bands at 4 k-points) and 3.4 min (bands at 3 k-points) on 32 vCPUs (AMD EPYC).", "Together these used 5.6 vCPU-hours."]}}